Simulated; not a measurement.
{"formula": "Nb3Te", "space_group": "Pm-3n", "property": "surface energy and work function", "of": {"face": "(1 0 0)", "termination": "half a plane of Nb, with Nb2Te at 1.32 Å beneath it as cut"}, "method": {"name": "r²SCAN on a slab", "program": "dft", "known_error": "In our r²SCAN tests, work functions were 0.2 eV too low on average and up to 0.7 (37 faces of 16 crystals), and five elements' mean surface energies within 21% of measurement; compounds' are untested."}, "notes": ["The surface stress is rough: in our test on one face of a metal, it went from 0.8 to 1.9 N/m with the mesh and the thickness.", "The cut leaves half of one plane on each side, and a face that ends in a whole plane can have very different values.", "The cut breaks 32.4 Nb–Nb (2.63 to 3.23 Å) and 21.6 Nb–Te (2.95 Å) bonds per nm², for the two new faces together.", "The slab is bare and stoichiometric. A learned potential (PET-OMat) chose its cut and starting positions, from which r²SCAN relaxed it. A reconstruction may have been missed, and no other thickness was tried.", "The values leave out spin–orbit coupling.", "The remaining notes are on the crystal's structure and ground state.", "The measured crystal that matches it was made under high pressure, and may be only metastable at normal pressure."], "structure": {"cell": {"a": 5.269}, "sites": [["Nb", "6c", 0.25, 0, 0.5], ["Te", "2a", 0, 0, 0]], "relaxed_in": "r²SCAN", "starting_structure": "a measured one from the Crystallography Open Database", "slab": {"atoms": 48, "thickness_A": 15.8, "surface_cell": {"a": 7.45, "b": 7.45, "gamma": 90.0}}}, "values": {"surface_energy_J_per_m2": 1.9, "work_function_eV": 3.76, "tensile_surface_stress_averaged_over_directions_N_per_m": 1.4, "outer_atoms_move_out_from_slab_middle_A": {"Nb": -0.3}}, "ground_state": {"method": "r²SCAN", "program": "dft", "energy_above_hull_meV_per_atom": 29, "magnetic_order": "none"}, "notes_on_the_results": {"notes": ["Another cut of this face gives 1.96 J/m², as the mean of its two sides."]}, "run_times": {"this_property": ["The learned potential PET-OMat, first guess at the structure, which DFT may not use (8 atoms): 7 s on 4 vCPUs (Intel Xeon).", "The learned potential PET-OMat, screening and relaxations of candidate slabs, 3 runs (at most 112 atoms): from 36 s (1 face) to 2.0 min (8 faces) on 16 vCPUs (AMD EPYC), summing to 3.5 min.", "r²SCAN relaxation in a fixed cell, 7 runs (cell with vacuum): from 87 s (24 atoms, 35 k-points, 5 steps) to 18 min (64 atoms, 15 k-points, 6 steps) on 16 vCPUs, summing to 48 min.", "r²SCAN single point, 9 runs: from 31 s (16 atoms, 832 k-points) to 9.9 min (64 atoms, 40 k-points, cell with vacuum) on 16 vCPUs, summing to 29 min.", "r²SCAN single point, 3 runs (8 atoms): from 13 s (1,573 k-points) to 39 s (1,584 k-points) on 4 vCPUs (AMD EPYC), summing to 86 s.", "Together these used 22 vCPU-hours.", "These runs were for 7 cuts of its faces together."]}}